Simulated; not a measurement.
{"formula": "BaCl2·H2O", "space_group": "Pnma", "property": "point defect", "of": {"defect": "H vacancy", "site": ["H", "4c", 0.0824, 0.25, 0.6551]}, "method": {"name": "r²SCAN supercell at one k-point, searched from several starting structures in PBEsol, corrected for its size, and set against HSE06's band edges", "program": "VASP 6.6.1, with our DFT code for the band edges and the permittivity, and pydefect 0.10.1 for the correction"}, "notes": ["The remaining notes are on the crystal's structure and ground state.", "The gap in r²SCAN is typically 20 to 30% too narrow, by our tests."], "caution": "Some of these results are doubtful; see the notes after them.", "structure": {"cell": {"a": 11, "b": 4.515, "c": 9.124}, "sites": [["Ba", "4c", 0.1916, 0.25, 0.1013], ["O", "4c", 0.1535, 0.25, 0.5912], ["H", "4c", 0.0824, 0.25, 0.6551], ["H", "4c", 0.1185, 0.25, 0.494], ["Cl", "4c", 0.3783, 0.25, 0.8297], ["Cl", "4c", 0.3967, 0.25, 0.377]], "relaxed_in": "r²SCAN", "starting_structure": "a calculated one from the Materials Project"}, "values": {"host_band_gap_eV": 6.62, "stable_charges": [1, 0, -1], "transition_levels": [{"charges": "+1/0", "above_valence_band_eV": 1.28, "below_conduction_band_eV": 5.33}, {"charges": "0/-1", "above_valence_band_eV": 1.87, "below_conduction_band_eV": 4.74}], "formation_energy_with_fermi_level_at_valence_band_top_eV": {"+1": 0.55, "0": 1.83, "-1": 3.71}, "formation_energy_with_fermi_level_in_mid_gap_eV": 0.4, "growth_for_these_energies": {"favours_the_defect": "most", "chemical_potentials_from_elements_at_0_K_eV": {"H": -1.04}, "in_equilibrium_with": ["O₂ gas at 1000 K and 1 bar", "solid BaCl₂ from the Materials Project", "solid BaCl₂·2H₂O from the Materials Project"]}, "opposite_growth": {"chemical_potentials_from_elements_at_0_K_eV": {"H": -0.71}, "in_equilibrium_with": ["H₂ gas at 1000 K and 1 bar"], "adds_to_formation_energy_eV": 0.33}, "unpaired_electrons": {"+1": 0, "0": 1, "-1": 0}, "capture_of_a_carrier": {"charge_before": 0, "captures": "electron", "zero_phonon_line_eV": 4.74, "relaxation_energy_eV": 1.78, "mean_phonon_energy_meV": 63, "huang_rhys_factor": null, "classical_barrier_to_nonradiative_capture_eV": 1.23, "emission_peak_if_radiative_eV": 2.96, "emission_width_at_300_K_eV": 0.86}}, "ground_state": {"method": "r²SCAN", "program": "our DFT code", "energy_above_hull_meV_per_atom": 1, "magnetic_order": "none"}, "notes_on_the_results": {"notes": ["Charges from +1 to −1 were calculated, in a supercell of 72 atoms whose images lie 10.2 Å apart. There, at one mean-value k-point, away from Γ, VASP relaxed six defect structures with PBEsol, and then, with r²SCAN, the best at each charge that the defect held. A relaxation stops, often at its first step in the second functional, once it is predicted to gain under 4 meV more in the first or 8 meV in the second, and that gain is counted. One that runs out of steps may have up to 50 meV left. The size correction (after Kumagai and Oba) uses a static permittivity of 7.0 to 11.5 by axis. Of two sites it is on the one that is lowest at a charge of −1, by 0.02 eV in PBEsol. Its other charges were started only there, and on another site its levels may differ.", "Aligned by the mean electrostatic potential, HSE06's valence-band top lies 0.56 eV below r²SCAN's, and its conduction-band bottom 0.16 eV above r²SCAN's, whose gap is 5.89 eV with the supercell's settings. Unless it is said below, a deep level stays put while those edges move, so its depth changes by that edge's shift.", "At a charge of −1, one H atom nearby moves 1.1 Å, to lie between two empty sites, and then has 1 O at 0.96 Å. At a charge of 0, with one unpaired electron and 71% of the atoms' spin on one O, one H atom nearby moves 1.9 Å, into the empty site (so that the vacancy is then on that atom's site), and then has 1 O at 0.99 Å. At a charge of +1, its nearest O (at first 0.98 Å away) moves about 0.4 Å inwards, and one Cl and one O have formed a bond of 1.68 Å.", "These energies put the crystal 1 meV per atom above its competing phases of other formulas, which is within the functional's error, so it is taken as level with them, which narrows the chemical potentials' range or fixes them.", "At a charge of 0 the defect can capture an electron from the conduction-band bottom, which frees 4.74 eV. The atoms then move, by 6.3 amu^½ Å in mass-weighted distance, and give 1.78 eV to phonons, so the emission peaks at 2.96 eV. Of that relaxation, 0.43 eV is the correction for the cell's size, mostly for the ions' polarisation beyond it. The motion and its forces are only those within the cell. By the forces that set off that motion, the phonons' mean energy is 63 meV, and so the Huang–Rhys factor is 28. That makes the band 0.79 eV wide at half its height in the cold, and 0.86 eV at 300 K. The two states' parabolas cross 1.2 eV up, which is the classical barrier to capture without light. Any error in HSE06's gap passes into these energies. Stiff modes rule the phonons' mean energy, and far softer ones the atoms' motion, so that Huang–Rhys factor can't be trusted. The electron is taken from its band's edge, though by this method it first traps itself in this crystal, by 0.91 eV, which would lower the zero-phonon line by as much. In our tests in GaN, this method's emission peaks were 0.15 to 0.9 eV too low.", "Cl₂, H₂ and O₂ are taken as no richer than at 1000 K and 1 bar, and all else is at 0 K. With the Fermi level less than 2.91 eV below the conduction-band bottom its energy is below zero, so it would form until it had pushed the Fermi level back.", "At a charge of 0 the vacancy has moved from the site that is named to a neighbouring one, which may be of another kind. Only the nearest neighbours are listed, so longer bonds may be left out. HSE06 often makes so wide a gap too narrow, by a few tenths of an eV or, in the widest, by over 2 eV, so levels may lie further from one edge or both than is given, and one just inside the true gap may be missed. The edges' error also passes into the formation energies of charged states, and of those with a shallow or localised carrier."], "on_the_method": {"known_error": "This sort of defect wasn't checked systematically, but donors' levels deeper than 0.1 eV were 0.4 eV from measured ones on average, and anion vacancies' 0.6 eV; formation energies were 0.5 eV off for Schottky and Frenkel pairs, nearly all in halides, and a like calculation of neutral oxygen vacancies was 0.8 eV off."}}, "run_times": {"this_property": ["Our DFT code, r²SCAN single point (24 atoms, 24 k-points): 13 s on 4 vCPUs (AMD EPYC).", "Our DFT code, HSE06 single point with band energies (24 atoms, 12 k-points, bands at 2 k-points): 88 s on 16 vCPUs (AMD EPYC).", "Our DFT code, r²SCAN single point with band energies (24 atoms, 48 k-points, bands at 4 k-points): 22 s on 4 vCPUs (AMD EPYC).", "Our DFT code, r²SCAN DFPT Γ-point phonons, permittivity and Born charges with their ground state (24 atoms, 24 k-points, further k-points of its own for the field's response): 49 s on 16 vCPUs (AMD EPYC).", "pydefect, finite-size charge corrections, 7 runs: 2 to 4 s each on 4 vCPUs (AMD EPYC), summing to 17 s.", "Its runs, timed or not, include those on the perfect crystal, and any on an element, but not those behind its hull of competing phases."]}}